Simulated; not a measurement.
{"formula": "Ca8As5P", "space_group": "I-4", "property": "plasma frequency and Fermi velocity", "method": {"name": "r²SCAN+rVV10", "program": "The DFT code and BoltzTraP2 26.3.1", "known_error": "In our tests on 28 metals, its plasma frequencies missed the measured ones by 13% in the median and were mostly too high, most of all in the magnets Fe and FeSn, at 1.7 and 2.6 times the measured."}, "notes": ["BoltzTraP2 interpolated the bands from 105 irreducible k-points. The sums over the Fermi surface are at 300 K, without spin–orbit coupling. The plasma frequency is Drude's, unscreened. All electrons are taken to have one mean free path λ, which isn't calculated. Correlations that make electrons heavier are left out."], "values": {"plasma_frequency_eV": 1.95, "rms_fermi_velocity_1e5_m_per_s": 2.12, "resistivity_times_mean_free_path_1e-16_ohm_m2": 31.5, "lowest_plasma_frequency_eV": 1.92, "highest_plasma_frequency_eV": 1.96, "resistivity_times_mean_free_path_along_best_axis_1e-16_ohm_m2": 30.8, "resistivity_times_mean_free_path_along_worst_axis_1e-16_ohm_m2": 32.9}, "structure": {"cell": {"a": 8.84, "c": 8.869}, "sites": [["Ca", "8g", 0.0693, 0.1838, 0.304], ["Ca", "8g", 0.071, 0.3225, 0.948], ["As", "2a", 0, 0, 0], ["As", "8g", 0.1242, 0.2506, 0.6261], ["P", "2c", 0, 0.5, 0.25]], "relaxed_in": "r²SCAN+rVV10", "starting_structure": "a calculated one from the Alexandria database"}, "ground_state": {"method": "r²SCAN+rVV10", "program": "dft", "energy_above_hull_meV_per_atom": 50, "magnetic_order": "none"}, "notes_on_the_results": {"notes": ["The plasma frequency is 1.96 eV in the ab plane and 1.92 along c, with a root mean square of 1.95. On their own k-mesh, these sums have 0.80 states per eV and atom at the Fermi level.", "The resistivity times λ is 30.8 × 10⁻¹⁶ Ω m² in the ab plane and 32.9 along c, with a harmonic mean of 31.5.", "The remaining notes are on the crystal's structure and ground state.", "The ground state's Fermi level lies about 0.6 eV below a gap of about 1.9 eV, with 2 holes between them for every 14 atoms."]}, "run_times": {"this_property": ["r²SCAN+rVV10 single point with band energies, 3 runs (14 atoms, 5×5×5 k-mesh): from 13 s (bands at 36 k-points) to 44 s (bands at 320 k-points) on 16 vCPUs (AMD EPYC), summing to 83 s.", "BoltzTraP2, band interpolation and Boltzmann transport, 2 runs (14 atoms, 6 bands): 3 s (36 irreducible k-points) and 3 s (105 irreducible k-points) on 4 vCPUs (Intel Xeon).", "Together these used 23 vCPU-minutes."]}}